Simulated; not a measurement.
{"formula": "Mo0.75Mn0.25Te2", "space_group": "P6_3/mmc", "property": "random alloy", "of": {"alloy": "Mo1-xMnxTe2", "x": 0.25}, "method": {"name": "r²SCAN+rVV10 on a special quasirandom cell of 60 atoms, at 0 K and without the entropy of mixing", "program": "The DFT code, and icet 4.0 for the arrangement", "known_error": "We have no test on such alloys, and in our tests on eight alloys of two metals, the mixing energy missed the measured or fitted one by 17 meV per atom on average, and by 48 in Cu–Au."}, "notes": ["In our tests on metals, r²SCAN made strong magnets' moments 14% too large on average, and gave moments to many that have no magnetic order, which can also shift a mixing energy.", "Without a U, r²SCAN's gap in a compound with moments on an open d shell can be several times too narrow, or missing.", "The distances are means over each shared site's 6 nearest atoms.", "The formation energy is relative to antiferromagnetic δ-Mn (lower in r²SCAN+rVV10 than its usual form), bcc Mo and trigonal Te."], "structure": {"cell": {"a": 3.584, "c": 14.031}, "sites": [[{"Mo": 0.75, "Mn": 0.25}, "2c", "1/3", "2/3", 0.25], ["Te", "4f", "1/3", "2/3", 0.6248]], "relaxed_in": "r²SCAN+rVV10", "starting_structure": "one between the relaxed MoTe2 and MnTe2, both begun in the structure of MoTe2, which is a measured one from the Crystallography Open Database"}, "values": {"mixing_energy_meV_per_atom": 71.0, "interaction_parameter_eV_per_shared_site": 1.136, "formation_energy_eV_per_atom": -0.245, "net_spin_moment_μB_per_atom": null, "mean_sizes_of_spin_moments_in_atomic_spheres_μB": {"Mn": 3.16, "Mo": 0.34}, "density_g_per_cm3": 7.26, "volume_Å3_per_atom": 26.01, "volume_above_vegards_law_percent": -0.9, "mean_nearest_neighbour_distances_Å": {"Mo–Te": 2.73, "Mn–Te": 2.68}}, "ground_state": {"method": "r²SCAN+rVV10", "program": "dft", "energy_above_hull_meV_per_atom": 87}, "notes_on_the_results": {"notes": ["The cell has no gap in r²SCAN+rVV10, so HSE06 wasn't run.", "MnTe2 relaxes far from this structure, into space group C2/m, and the mixing energy and Vegard's law are taken from that form.", "Among measured and predicted phases the hull is of MoTe2 (P6_3/mmc) and MnTe2 (P-3m1), and lies 16 meV per atom below those end members.", "The mixing energy takes the end members on the cell's own k-points, and would be 71.0 meV per atom with them on their usual meshes. In our tests on small cells of metals, the k-points left errors of up to 4 meV per atom in the mixing energy.", "The cell's spins were started in the antiferromagnetic order that was found for MnTe2. No other start was tried, so a lower state may exist, and a real alloy's spins may be disordered. The mixing energy is taken from each end member's own lowest state, which for MoTe2 has no moments.", "The cell's net moment of 0.02 μB per atom doesn't count as a value, since it depends on how this one arrangement shares the atoms between the two directions of spin.", "The structure is the supercell's average, in MoTe2's symmetry, and the atoms lie up to 0.23 Å from its sites. A learned potential took the relaxation's first steps, and DFT finished it.", "The MnTe₂ on the hull lies 5 meV per atom below a measured form, which is in space group Pa-3 (COD 1011352)."]}, "run_times": {"this_property": ["r²SCAN+rVV10 single point, 3 runs (6 atoms): from 2 s (98 k-points) to 8 s (432 k-points) on 4 vCPUs, summing to 16 s.", "r²SCAN+rVV10 relaxation, 3 runs (6 atoms): from 7 s (128 k-points, 3 steps) to 9 s (98 k-points, 7 steps) on 4 vCPUs, summing to 23 s.", "r²SCAN+rVV10 single point with band energies, 2 runs (6 atoms, 243 k-points): 5 s (bands at 14 k-points) and 13 s (bands at 91 k-points) on 4 vCPUs (Intel Xeon 6975P-C).", "r²SCAN+rVV10+SOC single point with band energies (6 atoms, 98 k-points, bands at 8 k-points): 23 s on 4 vCPUs (Intel Xeon Platinum 8488C).", "The learned potential PET-OMat, first guess at the structure, which DFT may not use (6 atoms): 7 s on 4 vCPUs (Intel Xeon).", "r²SCAN+rVV10 single point, 14 runs: from 11 s (6 atoms, 300 k-points, spin-polarised, light settings) to 99 s (6 atoms, 720 k-points) on 4 vCPUs (Intel Xeon), summing to 5.8 min.", "r²SCAN+rVV10 single point, 13 runs (spin-polarised): from 7 s (12 atoms, 162 k-points, light settings) to 8.0 min (60 atoms, 72 k-points) on 16 vCPUs, summing to 13 min.", "r²SCAN+rVV10 relaxation, 9 runs (spin-polarised): from 12 s (6 atoms, 363 k-points, 8 steps) to 14 min (60 atoms, 24 k-points, 6 steps) on 16 vCPUs, summing to 20 min.", "r²SCAN+rVV10 relaxation, 2 runs (6 atoms, spin-polarised): 26 s (147 k-points, 4 steps) and 35 s (128 k-points, 6 steps) on 4 vCPUs (Intel Xeon).", "r²SCAN+rVV10 single point with band energies, 5 runs (spin-polarised): from 85 s (12 atoms, 320 k-points, bands at 214 k-points) to 33 min (60 atoms, 72 k-points, bands at 118 k-points) on 16 vCPUs (Intel Xeon), summing to 1.8 h.", "The learned potential PET-OMat, relaxations of the shaken end members, with the choice of their supercell (60 atoms): 95 s on 4 vCPUs (Intel Xeon).", "icet and the learned potential PET-OMat, search for a special quasirandom structure, and its relaxation to start DFT from (60 atoms): 80 s on 4 vCPUs (Intel Xeon).", "r²SCAN+rVV10 relaxation, unconverged (60 atoms, 24 k-points, spin-polarised, 6 steps): 19 min on 16 vCPUs (Intel Xeon).", "Together these used 43 vCPU-hours.", "Of these, the runs added for a random alloy's supercell (methods run: r²SCAN+rVV10, a learned potential) used 43 vCPU-hours.", "A calculation may also rest on runs that weren't added for it.", "Its runs, timed or not, include those on its pure end members."]}}